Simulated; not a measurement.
{"material": "Hf0.5Zr0.5O2 with Ce on 6.25% of the cation sites, as a (001) film at -2% biaxial strain", "wanted": "its permittivity, stiffness and piezoelectric constants", "series": ["Hf0.5Zr0.5O2 with 2 X on cation sites, in a cell of 32 formula units, as a (001) film at -2% strain: the element X changes", "Hf0.5Zr0.5O2 with 2 Ce on cation sites, in a cell of 32 formula units, as a (001) film: the strain changes", "Fluorite oxides with 2 Ce on cation sites, in a cell of 32 formula units, as a (001) film at -2% strain: the host changes", "Hf0.5Zr0.5O2 with n Ce on cation sites, in a cell of 32 formula units, as a (001) film at -2% strain: the number n changes"], "method": "Plane-wave PAW DFT in our DFT code, at 0 K, in a neutral periodic cell of 32 formula units, Hf15Zr15Ce2O64, with a smooth cutoff centred at 570 eV (510 in HSE06). Structures were searched with the learned potential PET-MAD, and relaxed on the forces of r²SCAN+rVV10. The cations are in one fixed quasi-random arrangement. The search for the tetragonal phase leans against forms in which Hf and Zr lose their eighth bond, so such a form can lie lower. The film is a bulk cell with no surfaces, whose plane is held at this strain from the same composition's stress-free polar phase (positive is tensile). It can stretch and shear out of that plane. The other phases are clamped to that plane, each in the lowest of the orientations that fit it best. One that wasn't found may last in an orientation that fits less well. Values in r²SCAN, PBEsol and LDA are each relaxed again in that functional, on its own lattice. Gaps are between the last filled and the first empty level on four k-points that include Γ, after a search for lower electronic states, and HSE06's are on the r²SCAN+rVV10 structures. Optical permittivities and Born charges are by perturbation theory, on k-points that our DFT code refines. The ions' harmonic response, the stiffness and the Berry phases are by finite differences on the k-point (¼, ¼, ¼).", "definitions": "Permittivities are relative and at fixed strain, stiffnesses are at fixed field, and piezoelectric constants are the proper ones. All are those of one domain, with no part from moving walls, hopping defects or a change of phase. Axes 1, 2 and 3 are x, y and z, which lie along or near each cell's a, b and c. In the polar phase a is the long axis, and c points along the polarisation as counted from the fluorite structure. The tetragonal phase has a cell like the fluorite's, and its fourfold axis is that of its largest shift, which is usually a. d33f is along the normal of the film, with the plane across it clamped. A mean is a third of the trace. Stiffnesses are the slopes of the stress in the strained state, and C13 is that of σ3. The effective polar frequency is that at which one vibration with all the Born charges' strength would give the ions' part of the permittivity. The shifts are means along axis 3, for a field or a strain along it, and linearity is tested only there. Coordinations are Hoppe's effective ones.", "known_errors": ["Mean errors of r²SCAN+rVV10 against measurements at room temperature, with marks that were set beforehand: monoclinic and polar fluorites' static permittivity, 17% on 4 values (mark 25%); bulk yttria-stabilised zirconia's static permittivity, 21% on 4 values (mark 20%) and 44% on 1 change with doping, which misses; doped tetragonal and cubic films' static permittivity, 41% on 6 values (mark 25%), which misses; yttria-stabilised zirconia's optical permittivity, 9% on 1 value (mark 10%).", "For HfO2 and its alloys alone, the sizes were off by these amounts: static permittivity −31 to +145% (8 values).", "For ZrO2 and its alloys alone, the sizes were off by these amounts: static permittivity −11 to +27% (6 values); optical permittivity +9% (1 value).", "Laboratories differ by up to about half on these permittivities. Stiffnesses, piezoelectric constants, strained films and uncompensated vacancies weren't checked against measurements.", "Against denser k-meshes, in one or two doped cells, the semilocal permittivities, stiffnesses and e33 moved by 0.2% at most, and the shears' e by under 2%, but the one k-point splits tetragonal HfO2's two equal principal values by up to 6%.", "In 16 polar cells VASP, along our DFT code's patterns of shifts, differed on average by 2.9% in the ions' part of ε33, 3.7% in e33 and 0.6% in C33.", "In 3 doped hafnias, the standard deviation between two or three quasi-random arrangements was 0 to 2% in the monoclinic phase's mean static permittivity, 1 to 5% in the polar one's, 18 to 39% in the tetragonal one's and 7 to 43% in e33.", "In 5 doped zirconias, the standard deviation between two or three quasi-random arrangements was 0 to 1% in the monoclinic phase's mean static permittivity, 1 to 10% in the polar one's, 2 to 7% in the tetragonal one's and 3 to 32% in e33."], "phases": {"polar orthorhombic (Pca2₁)": {"mean_static_permittivity": {"r²SCAN+rVV10": 22.6, "r²SCAN": 23.1, "PBEsol": 23.9, "LDA": 22.8}, "static_permittivity_normal_to_the_film": {"r²SCAN+rVV10": 24.7, "r²SCAN": 25.2, "PBEsol": 25.7, "LDA": 24.5}, "static_permittivity_11_22_33": {"r²SCAN+rVV10": [19.7, 23.4, 24.7], "r²SCAN": [20.1, 24.1, 25.2], "PBEsol": [20.9, 25.2, 25.7], "LDA": [19.8, 24.1, 24.5]}, "mean_optical_permittivity": {"r²SCAN+rVV10": 5.04, "r²SCAN": 5.02, "PBEsol": 5.5, "LDA": 5.5}, "e33_C_per_m2": {"r²SCAN+rVV10": -0.99, "r²SCAN": -0.78, "PBEsol": -0.91, "LDA": -1.15}, "e31_C_per_m2": {"r²SCAN+rVV10": -0.85, "r²SCAN": -0.97, "PBEsol": -0.78, "LDA": -0.61}, "e32_C_per_m2": {"r²SCAN+rVV10": -1.71, "r²SCAN": -1.64, "PBEsol": -1.62, "LDA": -1.62}, "e15_C_per_m2": {"r²SCAN+rVV10": -0.01, "r²SCAN": -0.03, "PBEsol": 0.01, "LDA": 0.06}, "e24_C_per_m2": {"r²SCAN+rVV10": 0.82, "r²SCAN": 0.82, "PBEsol": 0.87, "LDA": 0.9}, "d33f_pm_per_V": {"r²SCAN+rVV10": -2.44, "r²SCAN": -1.9, "PBEsol": -2.29, "LDA": -2.79}, "C11_C22_C33_GPa": {"r²SCAN+rVV10": [447, 402, 416], "r²SCAN": [434, 404, 419], "PBEsol": [429, 388, 403], "LDA": [457, 406, 421]}, "C23_C13_C12_GPa": {"r²SCAN+rVV10": [153, 144, 200], "r²SCAN": [153, 138, 192], "PBEsol": [150, 143, 194], "LDA": [159, 159, 212]}, "C44_C55_C66_GPa": {"r²SCAN+rVV10": [93, 100, 145], "r²SCAN": [92, 95, 141], "PBEsol": [86, 93, 137], "LDA": [91, 100, 145]}, "gap_eV": {"r²SCAN+rVV10": 2.48, "r²SCAN": 2.43, "PBEsol": 2.17, "LDA": 2.23, "HSE06": 4.13}, "lattice_constants_A": {"r²SCAN+rVV10": [5.165, 4.965, 5.163], "r²SCAN": [5.18, 4.977, 5.175], "PBEsol": [5.155, 4.96, 5.157], "LDA": [5.111, 4.924, 5.119]}, "what_explains_them_in_r²SCAN+rVV10": {"angles_deg": [89.6, 90.1, 90.0], "volume_per_cation_site_A3": 33.1, "density_g_per_cm3": 8.388, "by_element": {"Ce": {"coordination": 6.7, "bond_A": 2.246, "bader_charge_e": 2.41, "mean_born_charge_e": 5.53, "shift_against_O_pm_per_MV_per_cm": 1.06, "shift_against_O_pm_per_percent_of_strain": -1.43}, "Hf": {"coordination": 6.8, "bond_A": 2.12, "bader_charge_e": 2.72, "mean_born_charge_e": 5.28, "shift_against_O_pm_per_MV_per_cm": 0.75, "shift_against_O_pm_per_percent_of_strain": -0.81}, "Zr": {"coordination": 6.8, "bond_A": 2.131, "bader_charge_e": 2.69, "mean_born_charge_e": 5.37, "shift_against_O_pm_per_MV_per_cm": 0.79, "shift_against_O_pm_per_percent_of_strain": -0.85}, "O": {"coordination": 3.4, "bond_A": 2.129, "bader_charge_e": -1.34, "mean_born_charge_e": -2.67}}, "mean_stress_in_the_plane_GPa": -9.8, "anions'_mean_polar_shift_A": 0.293, "effective_polar_frequency_per_cm": 318, "ions'_part_of_the_permittivity_33": {"linear": 19.7, "between fields of ±1 MV/cm": 19.7}, "with_the_ions_clamped": {"e33_C_per_m2": 0.68, "C33_GPa": 448}, "ions'_part_of_e33_C_per_m2": {"linear": -1.68, "between strains of ±0.5%": -1.68}}}, "tetragonal (P4₂/nmc)": {"orientation": "It has its fourfold axis in the film's plane.", "mean_static_permittivity": {"r²SCAN+rVV10": 40.8, "r²SCAN": 46.9, "PBEsol": 43.4, "LDA": 36.2}, "static_permittivity_normal_to_the_film": {"r²SCAN+rVV10": 53.6, "r²SCAN": 64.6, "PBEsol": 56.4, "LDA": 42.8}, "static_permittivity's_principal_values": {"r²SCAN+rVV10": [19.5, 49.1, 53.7], "r²SCAN": [19.3, 56.6, 64.8], "PBEsol": [21.0, 52.6, 56.5], "LDA": [21.8, 42.7, 44.1]}, "mean_optical_permittivity": {"r²SCAN+rVV10": 5.1, "r²SCAN": 5.07, "PBEsol": 5.58, "LDA": 5.6}, "gap_eV": {"r²SCAN+rVV10": 2.81, "r²SCAN": 2.77, "PBEsol": 2.48, "LDA": 2.51, "HSE06": 4.32}, "lattice_constants_A": {"r²SCAN+rVV10": [5.165, 4.965, 5.131], "r²SCAN": [5.18, 4.977, 5.145], "PBEsol": [5.155, 4.96, 5.124], "LDA": [5.111, 4.924, 5.08]}, "share_of_Hf_and_Zr_with_eight_bonds_of_those_that_vacancies_allow": {"r²SCAN+rVV10": 1.0, "r²SCAN": 1.0, "PBEsol": 1.0, "LDA": 1.0}, "what_explains_them_in_r²SCAN+rVV10": {"volume_per_cation_site_A3": 32.9, "density_g_per_cm3": 8.439, "by_element": {"Ce": {"coordination": 7.7, "bond_A": 2.281, "bader_charge_e": 2.41, "mean_born_charge_e": 5.39, "shift_against_O_pm_per_MV_per_cm": 1.21}, "Hf": {"coordination": 6.7, "bond_A": 2.134, "bader_charge_e": 2.73, "mean_born_charge_e": 5.37, "shift_against_O_pm_per_MV_per_cm": 1.96}, "Zr": {"coordination": 7.0, "bond_A": 2.154, "bader_charge_e": 2.7, "mean_born_charge_e": 5.47, "shift_against_O_pm_per_MV_per_cm": 1.75}, "O": {"coordination": 3.4, "bond_A": 2.152, "bader_charge_e": -1.35, "mean_born_charge_e": -2.71}}, "mean_stress_in_the_plane_GPa": -7.8, "anions'_mean_tetragonal_shift_along_a_b_c_A": [0.23, 0.0, 0.06], "effective_polar_frequency_per_cm": 224, "ions'_part_of_the_permittivity_33": {"linear": 48.3, "between fields of ±1 MV/cm": 48.5}}}, "monoclinic (P2₁/c)": {"orientation": "It has its long axis (when stress-free) along the film's normal and its twofold axis in the film's plane.", "mean_static_permittivity": {"r²SCAN+rVV10": 18.5, "r²SCAN": 18.9, "PBEsol": 19.4, "LDA": 18.5}, "static_permittivity_normal_to_the_film": {"r²SCAN+rVV10": 16.1, "r²SCAN": 16.3, "PBEsol": 16.6, "LDA": 15.8}, "static_permittivity's_principal_values": {"r²SCAN+rVV10": [15.8, 19.3, 20.5], "r²SCAN": [16.0, 19.8, 20.8], "PBEsol": [16.4, 20.2, 21.5], "LDA": [15.6, 19.2, 20.6]}, "mean_optical_permittivity": {"r²SCAN+rVV10": 4.89, "r²SCAN": 4.85, "PBEsol": 5.31, "LDA": 5.32}, "gap_eV": {"r²SCAN+rVV10": 2.66, "r²SCAN": 2.6, "PBEsol": 2.36, "LDA": 2.42, "HSE06": 4.32}, "lattice_constants_A": {"r²SCAN+rVV10": [5.165, 4.965, 5.372], "r²SCAN": [5.18, 4.977, 5.414], "PBEsol": [5.155, 4.96, 5.388], "LDA": [5.111, 4.924, 5.334]}, "what_explains_them_in_r²SCAN+rVV10": {"angles_deg": [97.7, 90.0, 90.0], "volume_per_cation_site_A3": 34.13, "density_g_per_cm3": 8.134, "by_element": {"Ce": {"coordination": 6.6, "bond_A": 2.229, "bader_charge_e": 2.4, "mean_born_charge_e": 5.55, "shift_against_O_pm_per_MV_per_cm": 0.6}, "Hf": {"coordination": 6.6, "bond_A": 2.112, "bader_charge_e": 2.71, "mean_born_charge_e": 5.23, "shift_against_O_pm_per_MV_per_cm": 0.43}, "Zr": {"coordination": 6.6, "bond_A": 2.125, "bader_charge_e": 2.68, "mean_born_charge_e": 5.29, "shift_against_O_pm_per_MV_per_cm": 0.44}, "O": {"coordination": 3.4, "bond_A": 2.123, "bader_charge_e": -1.34, "mean_born_charge_e": -2.64}}, "mean_stress_in_the_plane_GPa": -9.7, "effective_polar_frequency_per_cm": 357, "ions'_part_of_the_permittivity_33": {"linear": 11.4, "between fields of ±1 MV/cm": 11.4}}}}, "changes": {"from": "Hf0.5Zr0.5O2 with Ce on 6.25% of the cation sites, as a (001) film at 0% biaxial strain", "the polar phase's static permittivity normal to the film": {"r²SCAN+rVV10": -0.8, "r²SCAN": -1.1, "PBEsol": -0.8, "LDA": -0.4, "methods_agree_on_the_sign": "yes"}, "the polar phase's e33, in C/m²": {"r²SCAN+rVV10": 0.61, "r²SCAN": 0.65, "PBEsol": 0.6, "LDA": 0.55, "methods_agree_on_the_sign": "yes"}, "the polar phase's d33 with its plane clamped, in pm/V": {"r²SCAN+rVV10": 1.8, "r²SCAN": 1.85, "PBEsol": 1.84, "LDA": 1.72, "methods_agree_on_the_sign": "yes"}, "the tetragonal phase's static permittivity normal to the film, with its fourfold axis in the film's plane": {"r²SCAN+rVV10": -37.0, "PBEsol": -41.0, "LDA": -24.4, "methods_agree_on_the_sign": "yes"}, "the monoclinic phase's static permittivity normal to the film, with its long axis (when stress-free) along the film's normal and its twofold axis in the film's plane": {"r²SCAN+rVV10": -0.3, "r²SCAN": -0.5, "PBEsol": -0.5, "LDA": -0.4, "methods_agree_on_the_sign": "yes"}}, "r²SCAN+rVV10_structure_of_the_polar_phase": {"cell_A": [[10.33, 0.0, 0.0], [0.0, 9.931, 0.0], [-0.012, 0.077, 10.325]], "fractional_positions": {"Ce": "0.9895 0.9996 0.9930; 0.7593 0.4972 0.7435", "Hf": "0.9841 0.9884 0.5004; 0.0178 0.7592 0.2495; 0.9863 0.4884 0.4957; 0.0173 0.2619 0.7480; 0.7330 0.7600 0.4974; 0.7330 0.2550 0.4969; 0.5143 0.7609 0.7532; 0.5159 0.7594 0.2499; 0.4839 0.4911 0.0013; 0.4836 0.4886 0.5001; 0.5146 0.2557 0.7507; 0.2667 0.9894 0.2514; 0.2355 0.7562 0.0009; 0.2333 0.7580 0.4997; 0.2354 0.2634 0.0027", "Zr": "0.0174 0.7572 0.7476; 0.9853 0.4891 0.0023; 0.0167 0.2606 0.2543; 0.7616 0.9899 0.7451; 0.7674 0.9888 0.2530; 0.7332 0.7621 0.0052; 0.7663 0.4916 0.2505; 0.7323 0.2620 0.0013; 0.4826 0.9916 0.0022; 0.4830 0.9881 0.5007; 0.5158 0.2586 0.2505; 0.2653 0.9893 0.7504; 0.2674 0.4900 0.7500; 0.2676 0.4919 0.2521; 0.2345 0.2567 0.5004", "O": "0.8657 0.8518 0.8708; 0.8797 0.8483 0.6222; 0.8717 0.8498 0.3760; 0.8780 0.8487 0.1299; 0.9398 0.5881 0.8203; 0.8209 0.5873 0.5484; 0.9400 0.5840 0.3109; 0.8139 0.5857 0.0634; 0.8759 0.3434 0.8780; 0.8829 0.3479 0.6189; 0.8685 0.3522 0.3754; 0.8809 0.3541 0.1274; 0.9314 0.0860 0.7940; 0.8116 0.0806 0.5562; 0.9372 0.0858 0.3178; 0.8106 0.0914 0.0734; 0.6158 0.9002 0.8758; 0.6285 0.8897 0.6245; 0.6183 0.8935 0.3763; 0.6294 0.8981 0.1278; 0.6803 0.6706 0.8282; 0.5748 0.6498 0.5804; 0.6856 0.6636 0.3174; 0.5646 0.6608 0.0727; 0.6109 0.3896 0.8785; 0.6256 0.3845 0.6186; 0.6191 0.3957 0.3748; 0.6303 0.3979 0.1254; 0.6839 0.1614 0.8172; 0.5661 0.1542 0.5718; 0.6844 0.1609 0.3188; 0.5629 0.1625 0.0687; 0.3692 0.8512 0.8756; 0.3802 0.8488 0.6248; 0.3682 0.8510 0.3745; 0.3820 0.8525 0.1255; 0.4372 0.5867 0.8201; 0.3187 0.5874 0.5663; 0.4373 0.5887 0.3211; 0.3172 0.5877 0.0690; 0.3677 0.3511 0.8745; 0.3817 0.3508 0.6248; 0.3701 0.3529 0.3753; 0.3818 0.3540 0.1245; 0.4307 0.0877 0.8183; 0.3153 0.0858 0.5701; 0.4350 0.0861 0.3185; 0.3122 0.0885 0.0701; 0.1244 0.8864 0.8696; 0.1311 0.8946 0.6224; 0.1192 0.8959 0.3754; 0.1386 0.8892 0.1291; 0.1877 0.6578 0.8196; 0.0685 0.6573 0.5682; 0.1858 0.6611 0.3207; 0.0657 0.6627 0.0676; 0.1211 0.3947 0.8756; 0.1313 0.3941 0.6253; 0.1211 0.3957 0.3761; 0.1337 0.4004 0.1268; 0.1756 0.1530 0.8305; 0.0662 0.1593 0.5677; 0.1865 0.1600 0.3199; 0.0682 0.1733 0.0770"}}, "run_times": ["one phase's search with PET-MAD, and its r²SCAN+rVV10 relaxations in our DFT code, 6 runs (96 atoms): 213 to 394 s each on 4 vCPUs (AMD EPYC).", "one phase's r²SCAN+rVV10 relaxations in our DFT code as a clamped film, with starts and steps from PET-MAD, 3 runs (96 atoms): 198 to 456 s each on 8 vCPUs (Intel Xeon).", "r²SCAN+rVV10 relaxations and responses to fields and strains, for 3 phases, in our DFT code (96 atoms): 8,439 s on 16 vCPUs (AMD EPYC 9755).", "the phases relaxed again in r²SCAN, in our DFT code, with steps from PET-MAD (96 atoms): 840 s on 8 vCPUs (Intel Xeon).", "r²SCAN relaxations and responses to fields and strains, for 3 phases, in our DFT code (96 atoms): 4,317 s on 16 vCPUs (AMD EPYC 9755).", "the phases relaxed again in PBEsol, in our DFT code, with steps from PET-MAD (96 atoms): 275 s on 8 vCPUs (Intel Xeon).", "PBEsol relaxations and responses to fields and strains, for 3 phases, in our DFT code (96 atoms): 2,736 s on 16 vCPUs (AMD EPYC 9755).", "the phases relaxed again in LDA, in our DFT code, with steps from PET-MAD (96 atoms): 232 s on 8 vCPUs (Intel Xeon).", "LDA relaxations and responses to fields and strains, for 3 phases, in our DFT code (96 atoms): 2,350 s on 16 vCPUs (AMD EPYC 9755).", "HSE06 single points in our DFT code, with a search for lower electronic states (96 atoms): 1,260 s on 16 vCPUs (AMD EPYC)."]}